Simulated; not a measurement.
{"material": "C2/c Cu₆Sn₅(100) on P6₃/mmc Ru(0001)", "family": "joints between two conductors", "design": {"substrate": "Ru", "film": "Cu6Sn5", "fit": 1}, "method": "One abrupt interface between two stoichiometric slabs in vacuum, at 0 K, with the film strained to the substrate. Indices are on the axes of each space group's standard setting. Each crystal was relaxed beforehand in r²SCAN+rVV10 in VASP. The learned potential PET-MAD ranked its faces and endings, and with D3 chose the arrangement, and but for magnetic metals and some other magnets set the film's thinning and inner displacements and each slab's far face, which DFT holds as they are. r²SCAN+rVV10 in our DFT code (PAW, 480 eV, dipole correction) relaxed up to 6 Å on each side of the interface, and the same atoms of each slab alone, for up to three pairs of endings. The values are those of the pair with the highest work of separation less the cost of its two cuts, which is the potential's less what the bare slabs gain in DFT.", "check_against_measurements": {"summary": "The works were compared with published values for 30 pairs. The 6 pairs of solid elements, whose values rest on estimated surface energies, were 0.27 J/m² off (root mean square), but the 24 of a metal on a carbide, nitride or boride, mostly measured as liquid drops and then raised by 28% (the median by which the solid metals' calculated surface energies exceed their liquids' measured surface tensions), were 1.3 J/m² too high on average, and their differences hardly beat predicting none (1.15 against 1.26 J/m²). The work functions of 41 faces, nearly all of elements, were 0.31 eV off, and 0.11 eV too low on average. Works between other compounds, and the distance, are unchecked. About a fifth of the library was added after this comparison: most of its magnets, ordered alloys and semimetals, every crystal of over 24 atoms, and those with Pr, Nd or a noble gas.", "properties": {"work of separation": {"bar": "missed, with an error in a change of 1.18 J/m², against a bar of 0.45 and 1.44 for predicting no change", "least_change_taken_as_resolved": "1.45 J/m²"}, "contact potential": {"bar": "missed, with an error in a change of 0.41 eV, against a bar of 0.30 and 0.82 for predicting no change", "least_change_taken_as_resolved": "0.45 eV"}}}, "warnings": ["Nothing tests how far the two crystals would react in time, or whether this interface could be grown. Other faces, endings or oxygen contents can give very different values."], "substrate": {"formula": "Ru", "space_group": "P6_3/mmc", "lattice_lengths_A": [2.699, 2.699, 4.267], "face": "(0001)", "cells_in_the_ending": 1, "outer_planes_before_relaxing": "Ru, Ru at 2.1 Å", "bare_work_function_eV": 5.15}, "film": {"formula": "Cu6Sn5", "space_group": "C2/c", "lattice_lengths_A": [10.944, 7.237, 9.824], "face": "(100)", "cells_in_the_ending": 1, "outer_planes_before_relaxing": "Cu₂Sn₂, Cu₂Sn₂ at 1.1 Å, Cu₂Sn₂ at 2.2 Å", "on_the_relaxed_bare_face": "each element's outermost atom lies at a depth of 0.0 Å for Sn and 0.1 Å for Cu", "note": "The lattice lengths are the unstrained crystal's, and the bare levels the strained film's.", "bare_work_function_eV": 4.57}, "fit": "1 cell of Cu₆Sn₅(100) on 11 of Ru(0001), with [010] along [5-4-10], in 69.4 Å² and 132 atoms; the film is strained by +1.4% and −3.8% in the plane and +1.3% along its normal", "values": {"work_of_separation_J_per_m2": 3.18, "shortest_distance_across_A": 2.5, "contact_potential_eV": -0.57}, "standard_errors": {"work_of_separation_J_per_m2": 0.02, "contact_potential_eV": 0.03, "shortest_distance_across_A": 0.01}, "definitions": {"work_of_separation_J_per_m2": "The energy to part the interface into two relaxed slabs, with the film still strained.", "shortest_distance_across_A": "The shortest distance between an atom of the substrate and one of the film.", "contact_potential_eV": "The film's work function less the substrate's, on the bare faces that join.", "standard_errors": "Rough allowances for tied endings, a field in a slab, charge in r²SCAN's bands or a semimetal's gap on the k-mesh. They aren't statistical, and leave out the method's own error."}, "search": ["the learned potential PET-MAD, with D3's dispersion, relaxed 48 placings of 3 pairs of endings, and has a work of separation of 3.12 J/m² for this one", "Ru ends, before relaxing and in one cell of its face, in Ru, Ru at 2.1 Å", "Cu₆Sn₅ ends, before relaxing and in one cell of its face, in Cu₂Sn₂, Cu₂Sn₂ at 1.1 Å, Cu₂Sn₂ at 2.2 Å"], "other_endings": ["in the same DFT with Cu₆Sn₅ ending in Cu₂Sn₂, Cu₄Sn₂ at 1.2 Å, Cu₂Sn₂ at 2.3 Å, which ranks 0.02 J/m² behind: contact potential −0.63 eV and work of separation 3.16 J/m², with a bare work function of 4.51 eV for Cu₆Sn₅ and Cu–Ru nearest across (its joined cell's furthest atom, of Cu, moved 1.00 Å)", "in the same DFT with Cu₆Sn₅ ending in Cu₂Sn₂, Cu₂Sn₂ at 1.2 Å, Cu₄Sn₂ at 2.3 Å, which ranks 0.02 J/m² behind: contact potential −0.55 eV and work of separation 3.15 J/m², with a bare work function of 4.60 eV for Cu₆Sn₅ and Cu–Ru nearest across (its joined cell's furthest atom, of Cu, moved 0.90 Å)", "another pair of endings ties with the first, in this ranking or in the potential's alone, so its values could have come first"], "bonding": "shortest distance across 2.50 Å (Cu–Ru, the film's atom first); contacts within 1.17 times their covalent radii and 0.7 Å of both atoms' shortest: Cu–Ru 17.3 per nm² at 2.50–2.96 Å, Sn–Ru 17.3 per nm² at 2.62–3.16 Å", "structure": {"cell_A": [[-1.35, 7.013, 0.0], [-9.447, -2.338, 0.0], [0.0, 0.0, 40.96]], "symbols": "Ru Ru Ru Ru Ru Ru Ru Ru Ru Ru Ru Ru Ru Ru Ru Ru Ru Ru Ru Ru Ru Ru Ru Ru Ru Ru Ru Ru Ru Ru Ru Ru Ru Ru Ru Ru Ru Ru Ru Ru Ru Ru Ru Ru Ru Ru Ru Ru Ru Ru Ru Ru Ru Ru Ru Ru Ru Ru Ru Ru Ru Ru Ru Ru Ru Ru Sn Sn Cu Cu Cu Cu Cu Cu Sn Sn Cu Cu Sn Sn Cu Cu Sn Sn Sn Sn Cu Cu Sn Sn Cu Cu Cu Cu Cu Cu Sn Sn Cu Cu Sn Sn Cu Cu Sn Sn Sn Sn Cu Cu Sn Sn Cu Cu Cu Cu Cu Cu Sn Sn Cu Cu Sn Sn Cu Cu Sn Sn Sn Sn Cu Cu", "substrate_atoms": 66, "positions_from_the_learned_potential_A": [[-8.1, 1.56, 6.62], [-6.75, 0.78, 8.67], [-8.1, 1.56, 10.82], [-6.75, 0.78, 12.95], [-8.11, 1.56, 15.12], [-6.77, 0.76, 17.19], [-9.45, 3.89, 6.62], [-8.1, 3.12, 8.67], [-9.45, 3.89, 10.82], [-8.09, 3.11, 12.94], [-9.44, 3.87, 15.07], [-8.12, 3.14, 17.2], [-5.4, 1.56, 6.62], [-4.05, 0.78, 8.67], [-5.4, 1.56, 10.82], [-4.06, 0.78, 12.94], [-5.42, 1.58, 15.1], [-4.0, 0.75, 17.07], [-6.75, 3.89, 6.62], [-5.4, 3.12, 8.67], [-6.75, 3.89, 10.82], [-5.4, 3.12, 12.95], [-6.74, 3.89, 15.13], [-5.38, 3.14, 17.31], [-6.75, -0.78, 6.62], [-6.75, 5.45, 8.67], [-6.75, -0.78, 10.82], [-6.75, 5.44, 12.93], [-6.72, -0.78, 15.08], [-6.75, 5.45, 17.2], [-2.7, 1.56, 6.62], [-1.35, 0.78, 8.67], [-2.7, 1.56, 10.82], [-1.35, 0.78, 12.93], [-2.69, 1.57, 15.04], [-1.34, 0.8, 17.1], [-4.05, 3.89, 6.62], [-2.7, 3.12, 8.67], [-4.05, 3.89, 10.82], [-2.71, 3.12, 12.93], [-4.06, 3.88, 15.11], [-2.7, 3.09, 17.19], [-4.05, -0.78, 6.62], [-4.05, 5.45, 8.67], [-4.05, -0.78, 10.82], [-4.05, 5.45, 12.94], [-4.06, -0.81, 15.06], [-4.05, 5.51, 17.13], [-9.45, -0.78, 6.62], [-8.1, -1.56, 8.67], [-9.45, -0.78, 10.82], [-8.09, -1.56, 12.93], [-9.44, -0.76, 15.04], [-8.11, -1.57, 17.07], [-1.35, 3.89, 6.62], [-9.45, 0.78, 8.67], [-1.35, 3.89, 10.82], [-9.44, 0.79, 12.93], [-1.36, 3.87, 15.09], [-9.5, 0.77, 17.19], [-2.7, 6.23, 6.62], [-1.35, 5.45, 8.67], [-2.7, 6.23, 10.82], [-1.35, 5.45, 12.93], [-2.69, 6.23, 15.06], [-1.36, 5.41, 17.14], [-3.98, -0.82, 34.34], [-9.15, -0.11, 34.32], [-6.65, -0.6, 33.99], [-1.99, 0.85, 34.02], [-9.11, 2.41, 33.02], [-4.35, 3.89, 33.04], [-1.73, 3.17, 33.02], [-6.79, 4.39, 33.05], [-2.26, 5.66, 33.19], [-6.45, 1.87, 33.28], [-0.75, 1.11, 31.88], [-5.37, -0.3, 31.92], [-3.53, 1.53, 31.98], [-9.1, 4.99, 32.04], [-7.68, 2.89, 31.0], [-2.96, 4.09, 30.95], [-9.79, 1.2, 30.74], [-5.56, 4.62, 30.7], [-6.81, 0.58, 29.95], [-2.95, 6.57, 30.0], [-8.89, -1.09, 29.72], [-4.16, 0.1, 29.73], [-3.73, 2.66, 28.83], [-8.94, 3.74, 28.82], [-6.44, 3.01, 28.76], [-1.81, 4.51, 28.73], [-7.57, -0.76, 27.63], [-2.85, 0.41, 27.63], [-1.64, 6.86, 27.62], [-5.4, 0.97, 27.65], [-0.77, 2.39, 27.59], [-6.27, 5.44, 27.67], [-10.05, 2.48, 26.5], [-5.24, 3.31, 26.53], [-3.32, 5.16, 26.43], [-7.55, 1.75, 26.45], [-6.23, -0.46, 25.52], [-1.53, 0.76, 25.5], [-9.69, 4.93, 25.31], [-4.1, 1.24, 25.28], [-6.69, 4.26, 24.47], [-1.48, 3.28, 24.5], [-8.81, 2.64, 24.26], [-4.06, 3.75, 24.28], [-3.56, 6.32, 23.4], [-7.5, 0.47, 23.38], [-4.95, -0.35, 23.39], [-0.36, 1.21, 23.3], [-7.54, 2.83, 21.98], [-2.74, 4.08, 21.96], [-9.67, 1.22, 22.05], [-5.16, 4.63, 22.15], [-10.18, 3.71, 22.13], [-4.94, 2.09, 22.27], [-8.54, -0.77, 21.19], [-3.77, -0.06, 21.27], [-1.84, 1.77, 20.99], [-7.44, 5.4, 21.37], [-6.84, 3.79, 19.41], [-1.56, 4.05, 19.48], [-8.32, 1.56, 19.56], [-4.21, 4.48, 19.59], [-5.17, 1.22, 19.37], [-10.68, 4.59, 19.31], [-7.0, -0.83, 19.2], [-2.62, 0.15, 19.17]], "relaxed_positions_A": [[-8.1, 1.56, 6.62], [-6.75, 0.78, 8.67], [-8.1, 1.56, 10.82], [-6.75, 0.77, 12.97], [-8.11, 1.56, 15.11], [-6.77, 0.76, 17.16], [-9.45, 3.89, 6.62], [-8.1, 3.12, 8.67], [-9.45, 3.89, 10.82], [-8.08, 3.11, 12.97], [-9.44, 3.88, 15.08], [-8.1, 3.12, 17.19], [-5.4, 1.56, 6.62], [-4.05, 0.78, 8.67], [-5.4, 1.56, 10.82], [-4.05, 0.78, 12.97], [-5.41, 1.58, 15.1], [-4.01, 0.76, 17.08], [-6.75, 3.89, 6.62], [-5.4, 3.12, 8.67], [-6.75, 3.89, 10.82], [-5.4, 3.12, 12.98], [-6.74, 3.89, 15.13], [-5.39, 3.13, 17.26], [-6.75, -0.78, 6.62], [-6.75, 5.45, 8.67], [-6.75, -0.78, 10.82], [-6.75, 5.44, 12.96], [-6.73, -0.78, 15.09], [-6.75, 5.44, 17.19], [-2.7, 1.56, 6.62], [-1.35, 0.78, 8.67], [-2.7, 1.56, 10.82], [-1.35, 0.77, 12.96], [-2.69, 1.57, 15.06], [-1.34, 0.78, 17.1], [-4.05, 3.89, 6.62], [-2.7, 3.12, 8.67], [-4.05, 3.89, 10.82], [-2.7, 3.12, 12.96], [-4.04, 3.87, 15.12], [-2.69, 3.1, 17.21], [-4.05, -0.78, 6.62], [-4.05, 5.45, 8.67], [-4.05, -0.78, 10.82], [-4.05, 5.44, 12.97], [-4.05, -0.8, 15.08], [-4.05, 5.49, 17.13], [-9.45, -0.78, 6.62], [-8.1, -1.56, 8.67], [-9.45, -0.78, 10.82], [-8.09, -1.56, 12.96], [-9.44, -0.76, 15.06], [-8.12, -1.57, 17.08], [-1.35, 3.89, 6.62], [-9.45, 0.78, 8.67], [-1.35, 3.89, 10.82], [-9.44, 0.79, 12.96], [-1.36, 3.87, 15.1], [-9.48, 0.77, 17.18], [-2.7, 6.23, 6.62], [-1.35, 5.45, 8.67], [-2.7, 6.23, 10.82], [-1.34, 5.45, 12.97], [-2.69, 6.23, 15.08], [-1.35, 5.43, 17.14], [-3.95, -0.8, 34.37], [-9.12, -0.08, 34.35], [-6.62, -0.57, 34.02], [-1.96, 0.88, 34.04], [-9.08, 2.43, 33.05], [-4.32, 3.92, 33.06], [-1.7, 3.2, 33.04], [-6.76, 4.42, 33.08], [-2.23, 5.69, 33.22], [-6.42, 1.9, 33.31], [-0.72, 1.14, 31.91], [-5.34, -0.28, 31.95], [-3.5, 1.56, 32.01], [-9.07, 5.02, 32.07], [-7.65, 2.91, 31.03], [-2.93, 4.11, 30.98], [-9.76, 1.22, 30.76], [-5.53, 4.65, 30.73], [-6.78, 0.61, 29.98], [-2.92, 6.6, 30.02], [-8.86, -1.06, 29.75], [-4.13, 0.13, 29.76], [-3.7, 2.69, 28.86], [-8.91, 3.77, 28.84], [-6.41, 3.03, 28.78], [-1.78, 4.54, 28.76], [-7.54, -0.74, 27.66], [-2.82, 0.44, 27.66], [-1.61, 6.89, 27.64], [-5.37, 0.99, 27.67], [-0.74, 2.41, 27.62], [-6.24, 5.47, 27.7], [-10.02, 2.51, 26.53], [-5.21, 3.34, 26.56], [-3.29, 5.19, 26.46], [-7.52, 1.78, 26.48], [-6.2, -0.43, 25.55], [-1.5, 0.79, 25.53], [-9.66, 4.95, 25.34], [-4.07, 1.27, 25.31], [-6.66, 4.29, 24.5], [-1.45, 3.3, 24.53], [-8.78, 2.66, 24.28], [-4.03, 3.78, 24.31], [-3.54, 6.36, 23.42], [-7.48, 0.5, 23.4], [-4.93, -0.32, 23.43], [-0.32, 1.24, 23.34], [-7.55, 2.86, 22.0], [-2.75, 4.09, 22.0], [-9.67, 1.23, 22.07], [-5.14, 4.7, 22.16], [-10.17, 3.73, 22.18], [-4.93, 2.14, 22.3], [-8.52, -0.77, 21.22], [-3.73, 0.03, 21.32], [-1.82, 1.82, 20.96], [-7.42, 5.43, 21.35], [-6.88, 3.77, 19.41], [-1.61, 4.1, 19.49], [-8.37, 1.58, 19.56], [-4.27, 4.48, 19.57], [-5.19, 1.19, 19.38], [-10.69, 4.6, 19.33], [-7.04, -0.8, 19.2], [-2.62, 0.16, 19.19]], "largest_force_eV_per_A": 0.039}, "run_times": ["structure search with the learned potential PET-MAD and D3 (132 atoms): 396 s on 16 vCPUs (AMD EPYC).", "r²SCAN+rVV10 relaxation of a slab in our DFT code, 7 runs (66 to 132 atoms): 74 to 624 s each on 16 vCPUs (AMD EPYC).", "r²SCAN+rVV10 single point of a slab in our DFT code, 3 runs (132 atoms): 314 to 485 s each on 60 vCPUs (Intel Xeon).", "r²SCAN+rVV10 single point of a slab in our DFT code, 4 runs (66 atoms): 36 to 123 s each on 16 vCPUs (AMD EPYC)."]}